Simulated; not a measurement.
{"material": "amorphous Zr₀.₆La₀.₄O₁.₈ on Ga₂AsSb", "family": "amorphous insulators on silicon, germanium and other cubic channels", "design": {"channel": "Ga2AsSb", "host": "Zr", "guest": "La", "share": 0.4, "nitrogen": 0}, "what": "one cell of amorphous Zr₀.₆La₀.₄O₁.₈", "formula": "La14Zr21O63", "method": "Quenched from the melt with the learned potential PET-MAD, which also gave the vibrations, and relaxed with its cell in r²SCAN (our DFT code). The gap with vibrations is from one snapshot, so its difference from the gap at rest is noisy. A gap is at Γ. It passes over one filled level for every 20 anions, and up to as many empty ones that are spread over fewer than ten atoms. The optical permittivity is from r²SCAN in VASP.", "check_against_measurements": {"summary": "This method failed its check, against internal photoemission from one group on 12 channels and photoemission from seven groups on silicon. Between channels, a change in the insulator's conduction edge over the channel's valence edge was 0.68 eV off (root mean square), where 0.5 was allowed and predicting no change gives 0.70. A change of insulator was 0.69 eV off for electrons, against 0.64, and 0.87 for holes, against 0.92. Without silica, both were about twice as far off as predicting no change. Against internal photoemission, the conduction edges of insulators other than silica lay 0.5 eV too low on silicon, on average, and 0.5 eV too high on germanium. Barriers for holes were 0.7 eV too high on average, and Al₂O₃'s and HfO₂'s on silicon 0.9 to 2.3 eV too high. Nine of the alloy channels weren't compared, SiGe among them. The channel's gap, which the barrier for electrons subtracts, is unchecked, as are the density, the permittivity and the bonds.", "properties": {}}, "caveats": ["By our own rule, a cell is partly crystallised if its cations' strongest Bragg peak is over half a perfect crystal's. Glassy ones have 0.15 to 0.4 of it, and some lie between.", "The hybrid's gaps of these glasses can miss those of real films by about 2 eV either way. Silica's is 9.9 eV against a measured 8.9 (Afanas'ev and Stesmans, 2000)."], "quench_ps": 13.8, "partly_crystallised": false, "density_g_cm3": 5.841, "optical_permittivity_zz": 4.472, "gap_ev": {"r2scan": 4.067, "hse06": 5.12, "dielectric_dependent_pbe0": 5.636, "dielectric_dependent_pbe0_with_vibrations": 5.236}, "cations": {"La": {"anions_around": 7.714, "median_bond_angstrom": 2.529}, "Zr": {"anions_around": 6.238, "median_bond_angstrom": 2.111}}, "largest_force_left_ev_angstrom": 0.024, "structure_from_learned_potential": {"lattice_angstrom": [[11.12, 0.0, 0.0], [0.0, 11.12, 0.0], [0.0, 0.0, 11.12]], "sites_fractional": [["La", 0.0763, 0.1708, 0.9229], ["O", 0.6058, 0.6975, 0.9102], ["O", 0.289, 0.5538, 0.8577], ["O", 0.9016, 0.9485, 0.3059], ["La", 0.3181, 0.9824, 0.763], ["Zr", 0.5284, 0.8652, 0.9432], ["Zr", 0.8266, 0.5646, 0.5076], ["Zr", 0.8067, 0.9152, 0.4561], ["O", 0.4285, 0.7962, 0.5994], ["O", 0.8911, 0.4883, 0.9247], ["O", 0.4785, 0.3757, 0.558], ["Zr", 0.4896, 0.4746, 0.4108], ["O", 0.6792, 0.1633, 0.9778], ["O", 0.64, 0.5815, 0.4298], ["O", 0.9571, 0.2317, 0.3595], ["Zr", 0.4998, 0.2056, 0.9596], ["Zr", 0.0305, 0.09, 0.6096], ["O", 0.4997, 0.0957, 0.1423], ["La", 0.2794, 0.3557, 0.7134], ["Zr", 0.8051, 0.2405, 0.4657], ["O", 0.6574, 0.8802, 0.0759], ["O", 0.7092, 0.1679, 0.3262], ["O", 0.1837, 0.9168, 0.1791], ["O", 0.8994, 0.538, 0.1964], ["Zr", 0.5757, 0.7986, 0.2228], ["La", 0.2098, 0.8551, 0.4872], ["O", 0.6153, 0.3754, 0.8834], ["O", 0.8146, 0.7917, 0.7747], ["Zr", 0.7775, 0.3465, 0.9861], ["La", 0.7585, 0.0775, 0.7596], ["La", 0.9601, 0.7274, 0.2695], ["O", 0.3419, 0.567, 0.3894], ["O", 0.116, 0.7006, 0.1099], ["O", 0.4216, 0.8494, 0.1054], ["La", 0.4847, 0.5285, 0.9863], ["La", 0.0619, 0.0869, 0.2544], ["O", 0.8011, 0.4145, 0.3912], ["Zr", 0.7106, 0.5275, 0.2402], ["O", 0.9819, 0.0398, 0.061], ["O", 0.6056, 0.9388, 0.801], ["La", 0.6256, 0.7332, 0.6915], ["O", 0.1475, 0.692, 0.377], ["O", 0.483, 0.116, 0.4071], ["O", 0.9525, 0.6211, 0.6469], ["O", 0.1106, 0.3691, 0.8353], ["Zr", 0.9745, 0.3823, 0.2593], ["Zr", 0.5916, 0.3925, 0.7004], ["O", 0.6901, 0.503, 0.0633], ["O", 0.7081, 0.2661, 0.6298], ["O", 0.9923, 0.5093, 0.4332], ["O", 0.9971, 0.8937, 0.5533], ["O", 0.3517, 0.0229, 0.5525], ["Zr", 0.1741, 0.5083, 0.4498], ["O", 0.2267, 0.3223, 0.5113], ["Zr", 0.3244, 0.0197, 0.0985], ["La", 0.1156, 0.5394, 0.9692], ["O", 0.4316, 0.0303, 0.9357], ["O", 0.3868, 0.7912, 0.8492], ["O", 0.9629, 0.0134, 0.7637], ["O", 0.874, 0.2498, 0.8597], ["O", 0.2698, 0.1372, 0.2542], ["O", 0.4504, 0.2519, 0.7862], ["O", 0.9587, 0.2557, 0.5967], ["O", 0.4882, 0.5572, 0.7253], ["O", 0.2275, 0.5494, 0.6195], ["Zr", 0.3284, 0.6692, 0.7222], ["O", 0.1453, 0.0683, 0.4574], ["La", 0.8041, 0.6838, 0.9766], ["La", 0.2979, 0.6914, 0.2166], ["O", 0.5143, 0.6246, 0.1978], ["La", 0.9338, 0.41, 0.7311], ["O", 0.7364, 0.7063, 0.221], ["Zr", 0.3038, 0.1739, 0.4374], ["O", 0.0385, 0.7426, 0.8852], ["O", 0.732, 0.5137, 0.6598], ["O", 0.4241, 0.8367, 0.3484], ["Zr", 0.0722, 0.8639, 0.0248], ["O", 0.8329, 0.7349, 0.4566], ["O", 0.1568, 0.4202, 0.2872], ["Zr", 0.9825, 0.7862, 0.7122], ["O", 0.6571, 0.9103, 0.5698], ["O", 0.2907, 0.1965, 0.0221], ["O", 0.9063, 0.8252, 0.0876], ["O", 0.2895, 0.4969, 0.0958], ["O", 0.6528, 0.9192, 0.3394], ["O", 0.5935, 0.3935, 0.2846], ["O", 0.3857, 0.318, 0.3249], ["La", 0.7769, 0.0357, 0.1427], ["O", 0.4694, 0.328, 0.0904], ["O", 0.8391, 0.0711, 0.545], ["Zr", 0.5031, 0.937, 0.4756], ["O", 0.1887, 0.8038, 0.6869], ["O", 0.0882, 0.2906, 0.1228], ["Zr", 0.5401, 0.2176, 0.2669], ["O", 0.1988, 0.9795, 0.949], ["O", 0.8408, 0.2993, 0.1432], ["Zr", 0.2764, 0.3271, 0.1627], ["O", 0.1741, 0.1394, 0.7173]]}, "structure_after_r2scan": {"lattice_angstrom": [[11.37, 0.12, 0.001], [0.12, 10.679, 0.167], [0.001, 0.167, 11.402]], "sites_fractional": [["La", 0.0768, 0.1742, 0.918], ["O", 0.6201, 0.6992, 0.9132], ["O", 0.2886, 0.537, 0.85], ["O", 0.8999, 0.9437, 0.3052], ["La", 0.3246, 0.9851, 0.7668], ["Zr", 0.5338, 0.8692, 0.9479], ["Zr", 0.8193, 0.5766, 0.5053], ["Zr", 0.7781, 0.9388, 0.4379], ["O", 0.4339, 0.7864, 0.6033], ["O", 0.885, 0.4855, 0.9251], ["O", 0.4793, 0.3876, 0.5547], ["Zr", 0.4877, 0.4765, 0.399], ["O", 0.6765, 0.1622, 0.9954], ["O", 0.6362, 0.5823, 0.4221], ["O", 0.9594, 0.233, 0.3519], ["Zr", 0.5057, 0.2097, 0.959], ["Zr", 0.0392, 0.0873, 0.6103], ["O", 0.4864, 0.1005, 0.1499], ["La", 0.2748, 0.3568, 0.7089], ["Zr", 0.8168, 0.2454, 0.4685], ["O", 0.6542, 0.8812, 0.0791], ["O", 0.7204, 0.1407, 0.3513], ["O", 0.1875, 0.9114, 0.1729], ["O", 0.8935, 0.537, 0.1885], ["Zr", 0.5676, 0.7945, 0.2247], ["La", 0.2142, 0.8366, 0.5029], ["O", 0.6203, 0.3703, 0.8786], ["O", 0.8133, 0.8224, 0.7742], ["Zr", 0.7757, 0.3402, 0.9861], ["La", 0.765, 0.0624, 0.7493], ["La", 0.9585, 0.724, 0.2762], ["O", 0.3326, 0.559, 0.3799], ["O", 0.1065, 0.694, 0.1115], ["O", 0.424, 0.8428, 0.1044], ["La", 0.4848, 0.5339, 0.9741], ["La", 0.0655, 0.0713, 0.2665], ["O", 0.8044, 0.4221, 0.3904], ["Zr", 0.7074, 0.5216, 0.2427], ["O", 0.9975, 0.0459, 0.0666], ["O", 0.5974, 0.9507, 0.8035], ["La", 0.6303, 0.7367, 0.7032], ["O", 0.1461, 0.7005, 0.3684], ["O", 0.4797, 0.113, 0.4174], ["O", 0.936, 0.6297, 0.6528], ["O", 0.1006, 0.3752, 0.8196], ["Zr", 0.9797, 0.3772, 0.2363], ["Zr", 0.5871, 0.3891, 0.6963], ["O", 0.6881, 0.4928, 0.0686], ["O", 0.7134, 0.266, 0.6262], ["O", 0.9887, 0.5348, 0.4347], ["O", 0.0264, 0.8908, 0.569], ["O", 0.3462, 0.0169, 0.5529], ["Zr", 0.168, 0.5081, 0.4441], ["O", 0.2305, 0.3235, 0.5097], ["Zr", 0.3208, 0.0219, 0.0971], ["La", 0.1153, 0.5311, 0.9675], ["O", 0.4299, 0.0346, 0.9421], ["O", 0.4044, 0.7797, 0.8547], ["O", 0.9743, 0.01, 0.765], ["O", 0.8681, 0.2388, 0.8608], ["O", 0.2614, 0.1373, 0.2539], ["O", 0.4497, 0.2574, 0.7864], ["O", 0.9609, 0.261, 0.5902], ["O", 0.4951, 0.5555, 0.739], ["O", 0.2334, 0.5679, 0.6041], ["Zr", 0.3332, 0.6668, 0.7277], ["O", 0.1479, 0.0684, 0.4583], ["La", 0.8064, 0.6805, 0.9925], ["La", 0.2914, 0.693, 0.2135], ["O", 0.5171, 0.6119, 0.2124], ["La", 0.918, 0.4132, 0.7329], ["O", 0.7333, 0.7067, 0.2228], ["Zr", 0.3015, 0.1735, 0.4315], ["O", 0.0331, 0.7419, 0.8902], ["O", 0.7237, 0.5207, 0.6526], ["O", 0.4165, 0.8302, 0.3496], ["Zr", 0.0735, 0.8629, 0.0256], ["O", 0.8227, 0.7537, 0.4557], ["O", 0.1535, 0.4103, 0.2891], ["Zr", 0.9798, 0.7963, 0.7222], ["O", 0.6495, 0.9189, 0.569], ["O", 0.2793, 0.2002, 0.0261], ["O", 0.9053, 0.8342, 0.0867], ["O", 0.2905, 0.5087, 0.0924], ["O", 0.6299, 0.9183, 0.3394], ["O", 0.6019, 0.3744, 0.2925], ["O", 0.3922, 0.3128, 0.3154], ["La", 0.7954, 0.0302, 0.129], ["O", 0.4605, 0.339, 0.0725], ["O", 0.8515, 0.0629, 0.5474], ["Zr", 0.4927, 0.9238, 0.4795], ["O", 0.2055, 0.8091, 0.7087], ["O", 0.0914, 0.3328, 0.0956], ["Zr", 0.5505, 0.1971, 0.2801], ["O", 0.2021, 0.9748, 0.9477], ["O", 0.8518, 0.2774, 0.1357], ["Zr", 0.2817, 0.332, 0.159], ["O", 0.1766, 0.1411, 0.717]]}, "run_times": ["r²SCAN and HSE06 on the channel's crystal in our DFT code (8 atoms): 91 s on 16 vCPUs (AMD EPYC).", "melt, quench and vibrations of the glass with PET-MAD, 6 runs (98 atoms): 708 to 824 s each on 4 vCPUs (Intel Xeon).", "r²SCAN relaxation of the glass in our DFT code, 6 runs (98 atoms): 171 to 575 s each on 16 vCPUs (AMD EPYC, Intel Xeon).", "levels of the glass in our DFT code, once with HSE06 and twice with dielectric-dependent PBE0, 6 runs (98 atoms): 228 to 655 s each on 16 vCPUs (AMD EPYC, Intel Xeon).", "melt and quench of the insulator on the channel with PET-MAD, 10 runs (240 atoms): 626 to 1,362 s each on 16 vCPUs (AMD EPYC, Intel Xeon).", "r²SCAN relaxation of the stack in our DFT code, 10 runs (240 atoms): 309 to 673 s each on 16 vCPUs (AMD EPYC, Intel Xeon)."]}